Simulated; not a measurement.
{"material": "amorphous Si₃₄Ge₈Se₅₈", "family": "selector and phase-change alloys", "design": {"base": "Se", "second": "Si", "second_percent": 34, "third": "Ge", "third_percent": 8, "fourth": null, "fourth_percent": 0}, "nominal_atomic_percent": {"Ge": 8.0, "Se": 58.0, "Si": 34.0}, "method": "One cell of this glass, which learned potentials quenched from the melt and DFT then relaxed. One cell's values scatter about the glass's. The melts were cooled under a load, which was chosen to bring six trial glasses near their measured densities. So fast a quench leaves more disorder than a real glass has, and the composition may really crystallise or unmix. VASP then calculated the cells in r²SCAN+rVV10 at one k-point, without spin. A cell counts as relaxed if no force is over 0.15 eV/Å. A learned potential proposes how the ions follow a strain or a field, and directions in which it slides are pinned. That can leave one cell's modulus a fifth too high. The moduli are Voigt's averages, an upper bound. Neighbours are counted within 0.4 Å of the sum of their covalent radii but not across four-membered rings, and their means are over the atoms. The mean bond length averages each kind of bond's median. The formation energy is from the elements' crystals and molecules, whose runs had their own cutoff and k-meshes, with no correction. The electrons' responses are plain r²SCAN's. The spectrum is of independent electrons on a finer mesh, with the empty bands raised by HSE06's shift. Tauc's line is fitted where α is 100,000 to 400,000 per cm. The index is at 1550 nm, from that spectrum alone. The index leaves out the defects' absorption, below the Tauc gap or under 0.25 eV in r²SCAN. A nearly gapless cell's index can be a fifth from the others'.", "check_against_measurements": {"summary": "Against measurements on chalcogenide films and glasses, this method's mean error, and its root-mean-square error in a change, were: density 3% low and 4% (32 cases, and 1 with no value); Young's modulus 14% low and 20% (32 cases); index 7% high and 11% (18 cases); dielectric constant κ 4% high and 24% (8 cases, and 2 with no value); Tauc gap 22% low and 29% (27 cases). Over amorphous materials of all sorts, they were 1% high and 2% for 50 bond lengths, and 1% high and 13% for 53 coordination numbers. Between like materials the Tauc gap did no better than predicting no change. There were too few cases to judge dielectric constant κ. No formation energy or thermal conductivity was compared.", "properties": {"density": {"bar": "met", "least_change_taken_as_resolved": "10%"}, "Young's modulus": {"bar": "missed, with an error in a change of 20%, against a bar of 13% and 44% for predicting no change", "least_change_taken_as_resolved": "22%"}, "refractive index": {"bar": "missed, with an error in a change of 11%, against a bar of 3.5% and 22% for predicting no change", "least_change_taken_as_resolved": "13%"}, "mean bond length": {"bar": "missed, with an error in a change of 2.7% among films, against a bar of 2% and 22% for predicting no change", "least_change_taken_as_resolved": "4%"}, "mean coordination number": {"bar": "missed, with an error in a change of 13% (15% among films), against a bar of 10% and 69% for predicting no change", "least_change_taken_as_resolved": "17%"}}, "failed": {"Tauc gap, between like materials": "an error in a change of 29%, against a bar of 9% and 24% for predicting no change"}}, "atoms_in_the_cell": {"Ge": 8, "Se": 58, "Si": 34}, "density_g_per_cm3": 3.488, "youngs_modulus_gpa": 20.869, "mean_coordination": 2.82, "mean_bond_length_angstrom": 2.35, "formation_energy_ev_per_atom": -0.316, "static_dielectric_constant": 7.803, "refractive_index": 2.355, "tauc_gap_ev": 2.183, "bulk_modulus_gpa": 14.528, "shear_modulus_gpa": 8.277, "electronic_dielectric_constant": 5.447, "hse06_gap_between_levels_at_gamma_ev": 2.129, "failures": [], "structure_from_the_learned_potential": {"cubic_cell_side_angstrom": 14.188, "positions_angstrom": {"Ge": [[0.348, 1.634, 13.075], [1.629, 4.803, 5.323], [6.988, 11.479, 0.448], [14.178, 1.188, 3.325], [8.701, 6.216, 2.3], [4.16, 6.191, 8.782], [13.54, 4.599, 3.11], [4.839, 9.367, 8.758]], "Se": [[13.862, 3.047, 5.086], [8.16, 12.401, 9.066], [5.092, 7.691, 6.769], [2.969, 0.055, 11.745], [5.425, 7.605, 10.629], [4.402, 13.706, 8.577], [9.107, 1.441, 7.234], [0.525, 4.75, 8.392], [11.574, 7.411, 3.919], [0.399, 8.108, 6.015], [10.559, 0.659, 10.602], [1.454, 12.042, 2.992], [3.79, 10.51, 11.819], [6.581, 13.649, 2.032], [1.98, 3.379, 13.606], [8.93, 11.337, 1.927], [12.501, 10.198, 1.073], [2.628, 0.542, 5.283], [12.049, 12.131, 12.048], [3.843, 6.723, 0.308], [11.26, 9.24, 7.191], [8.001, 8.974, 4.707], [11.078, 5.423, 8.809], [10.413, 3.404, 4.038], [5.983, 13.068, 5.593], [2.467, 8.301, 9.032], [1.947, 4.318, 2.731], [8.616, 12.852, 12.939], [7.654, 7.864, 13.461], [5.504, 2.436, 3.846], [1.057, 1.264, 8.47], [0.727, 7.973, 2.189], [1.008, 12.096, 9.787], [9.245, 12.208, 5.675], [6.332, 6.012, 2.607], [9.573, 4.193, 12.142], [7.161, 1.439, 10.625], [4.815, 10.391, 3.21], [3.535, 3.694, 6.662], [13.135, 2.705, 1.443], [12.61, 11.042, 4.514], [3.57, 7.126, 4.046], [3.035, 0.736, 1.451], [9.725, 9.768, 10.841], [11.925, 0.047, 3.444], [11.816, 12.92, 7.903], [1.013, 11.915, 13.766], [5.931, 2.866, 0.361], [2.803, 11.143, 6.467], [11.344, 6.573, 0.122], [9.601, 2.071, 0.89], [13.19, 2.614, 11.317], [7.339, 5.023, 9.194], [0.235, 6.983, 13.316], [3.572, 3.559, 10.305], [13.046, 8.246, 10.039], [8.586, 5.805, 6.096], [8.083, 8.778, 8.358]], "Si": [[10.259, 10.027, 0.585], [3.871, 13.176, 6.433], [2.233, 3.264, 8.446], [9.418, 4.264, 9.881], [2.127, 12.1, 11.788], [12.41, 6.109, 10.626], [8.986, 3.803, 2.285], [2.718, 10.604, 4.226], [9.008, 7.748, 11.638], [12.534, 8.923, 5.357], [5.131, 12.619, 3.542], [9.099, 1.995, 9.448], [2.37, 8.748, 11.309], [8.53, 13.818, 10.798], [11.268, 11.365, 6.322], [9.338, 7.133, 4.377], [7.385, 7.706, 6.492], [10.682, 6.189, 12.185], [6.655, 3.777, 2.388], [2.052, 4.626, 11.732], [0.052, 8.808, 11.916], [5.167, 1.378, 1.858], [14.162, 4.547, 10.636], [1.725, 8.492, 4.181], [13.382, 10.659, 13.179], [7.546, 7.176, 9.901], [2.472, 6.488, 2.141], [2.355, 13.952, 9.54], [3.024, 13.629, 3.332], [9.601, 13.409, 7.568], [9.472, 7.793, 0.689], [11.224, 1.916, 2.485], [2.449, 6.776, 12.642], [10.133, 11.06, 12.642]]}}, "structure_relaxed_by_dft": {"cubic_cell_side_angstrom": 14.279, "positions_angstrom": {"Ge": [[0.467, 1.698, 13.453], [1.728, 4.809, 5.439], [6.938, 12.157, 1.163], [0.196, 1.433, 2.95], [8.721, 6.457, 2.309], [4.089, 6.212, 8.879], [13.765, 4.811, 3.328], [4.838, 9.386, 8.877]], "Se": [[14.205, 2.986, 5.044], [8.539, 12.426, 8.783], [5.048, 7.697, 6.883], [2.976, 14.206, 11.911], [5.431, 7.577, 10.706], [4.418, 13.377, 8.753], [9.275, 1.567, 7.083], [0.509, 4.616, 8.568], [11.501, 7.468, 4.063], [0.242, 8.009, 6.004], [10.722, 0.674, 10.454], [1.259, 12.53, 3.11], [3.701, 10.481, 11.95], [6.995, 13.938, 2.933], [2.146, 3.441, 13.794], [9.152, 11.358, 2.206], [12.408, 10.124, 0.897], [3.36, 0.383, 5.383], [11.937, 12.29, 12.197], [3.76, 6.925, 0.289], [11.331, 9.607, 7.223], [7.919, 9.163, 4.855], [11.149, 5.429, 8.84], [10.625, 3.621, 4.05], [5.636, 11.692, 5.819], [2.463, 8.326, 9.098], [2.064, 4.565, 2.838], [8.258, 12.712, 12.528], [7.655, 7.79, 13.442], [5.658, 2.746, 4.055], [1.169, 1.164, 8.6], [0.603, 8.11, 2.179], [0.89, 12.155, 9.992], [9.488, 12.536, 5.376], [6.328, 6.194, 2.46], [9.642, 4.1, 12.124], [7.29, 1.298, 10.396], [5.371, 10.391, 2.146], [3.6, 3.649, 6.815], [13.278, 3.244, 1.351], [12.749, 11.017, 4.349], [3.528, 7.582, 4.029], [3.565, 0.595, 1.613], [10.112, 9.63, 11.005], [12.236, 0.302, 3.066], [12.085, 13.249, 7.59], [0.862, 11.831, 13.889], [6.156, 2.792, 0.564], [2.022, 11.328, 6.705], [11.303, 6.615, 0.063], [9.725, 2.414, 0.899], [13.396, 2.496, 11.599], [7.397, 5.041, 9.2], [0.125, 7.053, 13.385], [3.602, 3.558, 10.461], [13.211, 8.081, 9.977], [8.504, 5.922, 6.08], [8.11, 8.826, 8.468]], "Si": [[10.116, 10.202, 0.564], [3.802, 12.788, 6.628], [2.291, 3.192, 8.586], [9.469, 4.247, 9.862], [2.045, 12.094, 11.964], [12.46, 6.023, 10.694], [9.075, 4.034, 2.397], [2.222, 10.919, 4.447], [9.061, 7.709, 11.671], [12.53, 9.007, 5.411], [4.452, 11.472, 3.837], [9.219, 1.986, 9.329], [2.272, 8.769, 11.373], [8.74, 13.806, 10.581], [11.446, 11.631, 6.117], [9.243, 7.347, 4.43], [7.331, 7.812, 6.592], [10.691, 6.13, 12.228], [6.73, 3.952, 2.469], [2.07, 4.616, 11.88], [14.217, 8.837, 11.909], [5.64, 1.307, 2.246], [14.241, 4.456, 10.82], [1.512, 8.703, 4.203], [13.284, 10.705, 13.145], [7.566, 7.184, 9.955], [2.46, 6.759, 2.191], [2.401, 13.889, 9.69], [3.344, 13.48, 3.401], [9.831, 13.641, 7.329], [9.453, 7.924, 0.583], [11.444, 2.262, 2.374], [2.346, 6.818, 12.744], [9.977, 11.177, 12.673]]}}, "run_times": ["melt and quench on a learned NEP in LAMMPS, and an anneal on PET-MAD-S 1.6, 6 runs (100 atoms): 715 to 956 s each on 4 vCPUs (AMD EPYC, Intel Xeon).", "r²SCAN+rVV10 relaxation in VASP, 6 runs (100 atoms): 262 to 1,156 s each on 16 vCPUs (AMD EPYC, Intel Xeon).", "r²SCAN response to a field in VASP, 4 runs (100 atoms): 815 to 1,867 s each on 16 vCPUs (AMD EPYC, Intel Xeon).", "r²SCAN+rVV10 force constants in VASP, 4 runs (100 atoms): 416 to 834 s each on 16 vCPUs (AMD EPYC, Intel Xeon).", "r²SCAN+rVV10 elastic constants in VASP, 6 runs (100 atoms): 654 to 1,054 s each on 16 vCPUs (AMD EPYC, Intel Xeon).", "HSE06 levels in VASP, 4 runs (100 atoms): 134 to 225 s each on 16 vCPUs (AMD EPYC, Intel Xeon).", "r²SCAN optical spectrum in VASP, 4 runs (100 atoms): 336 to 413 s each on 16 vCPUs (Intel Xeon)."]}